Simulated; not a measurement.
{"pair": "Na–Ta", "atomic_numbers": [11, 73], "series": ["Short-range repulsion between Na and another atom", "Short-range repulsion between Ta and another atom"], "about": "The energy of two neutral atoms as they're pushed together, over that of the separate atoms in the same method. It sets how an ion scatters and slows in plasma etching, sputtering and implantation. Each value is that of the lowest electronic state found with the nuclei at rest. A real collision can be too fast to stay in that state, and can eject electrons, and in a solid the neighbours change the last few eV.", "method": "All-electron calculations in PySCF, spin-unrestricted, with scalar relativity (spin-free X2C), Gaussian nuclei, density fitting and no spin–orbit coupling. The basis is Dyall's uncontracted all-electron triple-zeta one, to which we added even-tempered diffuse functions, and d and f functions in its gaps. It has no counterpoise correction. Of the functionals, r²SCAN is the main one, and only ωB97M-V has a term for dispersion.", "search": "At each distance r²SCAN searched the spins and the numbers of filled σ, π, δ and φ orbitals, in the like double-zeta basis, with real orbitals and the symmetry C2v. It moved one electron at a time, tried the neighbouring distances' configurations and orbitals, and tried opposite spins on the two atoms. The other methods ranked up to twelve of its configurations within 2 eV of its lowest, in that basis. Its own lowest few and each of theirs were then run in the triple-zeta basis, where each method gives its lowest. They all start from r²SCAN's orbitals, so they can miss a state that it puts higher or lacks, as where Hartree–Fock would part the two spins further, or slide into another of the same symmetry. No solution's stability was tested, so one may be a saddle point, and too high. For each free atom, up to eight within 2 eV were run in every method. A d-block atom was also run from every high-spin filling of its s and d orbitals, and of their hybrids. Under about 100 eV, Hartree–Fock then made a like search of its own for the pair, and gives the lower of its two results. MP2 and CCSD(T) weren't run on that search's states.", "correlated_methods": "CCSD(T) is unrestricted MP2 in the triple-zeta basis, plus the difference between CCSD(T) and MP2 in the double-zeta one, without its highest empty orbitals. For the pair it's the lowest over the configurations that are lowest in r²SCAN, ωB97M-V or MP2. A run with an amplitude over 0.6 has broken down, and isn't counted, for the pair or for an atom. CCSD(T) also needs the same Hartree–Fock determinant in both bases. So under 100 eV it isn't given where a jump in the difference between their MP2 correlation energies suggests otherwise, as at about 0.2% of points. MP2 and CCSD(T) correlate the outer 36 of the 84 electrons, and are given only at distances where a gap still lies between those and the rest. In MP2 tests of four heavy pairs that freeze shallow shells, that raised the repulsion by up to 4% at 20 to 110 eV, and by up to 16% at a few eV.", "formulas": "ZBL, Kr–C and Molière aren't calculations of this pair. They're the general screened Coulomb formulas that simulators of sputtering and implantation use, with the last two on Firsov's screening length, as in SDTrimSP's manual (Mutzke et al., report IPP 2019-02).", "numerical_checks": "A sample of 89 pairs was searched again, about twice as widely. Atoms with open d shells are the hardest to search, and there is one such atom in 39 of those pairs, and two in 14. Of the sample's 1845 distances, the second search was over 0.05 eV lower at 5 (at worst by 0.08 eV, for Mg–La at 2.2 Å, or 4% of its energy of 2.11 eV), and the first at 4 (at worst by 0.12 eV, for Br–Zr at 2 Å, or 7.1% of its energy of -1.67 eV). At 24 test geometries of 12 pairs, a much finer grid, exact integrals on the same density, and dropping fewer nearly dependent functions each moved r²SCAN's repulsion by at most 0.004 eV, and at most 0.7%.", "lab_check": "This sort of pair hasn't been checked against measurements, which we have only for pairs of noble gases. Pairs of noble gases missed our check against 26 curves of 14 pairs, which were fitted to the scattering of fast beams between 1954 and 1974, and mostly come from one review (Leonas, Sov. Phys. Usp. 15, 266 (1973)). At the middles of those curves, from 0.4 to 78 eV, r²SCAN's closest approach is off by a mean 5.4% (the mark was 5%, the signed mean is +3.7% and the worst 13%), CCSD(T)'s by 5.4% and the ZBL formula's by 9.7%. In its changes between pairs, of a mean 0.61 Å, r²SCAN is off by 21% (the mark was a third), with the right sign in 219 of the 222 over 0.1 Å.", "doubts": ["All the methods lack spin–orbit coupling, which is strong in Ta. In rough tests of six pairs with W, Pt, Pb or Bi (smeared r²SCAN without spin, in the double-zeta basis), it raised the repulsion by 8 to 48% at 2 to 5 eV, and moved it by up to 5% near 35 eV, and by at most 0.6% over 200 eV. So the last few eV are probably too low, and the free atom's spin needn't be the real one's.", "Some of these results are doubtful; see the notes after them."], "free_atoms_in_r²SCAN": {"Na": {"spin": 1, "highest_filled_level_eV": -3.11}, "Ta": {"spin": 3, "highest_filled_level_eV": -4.72}}, "energies_eV": [{"distance_Å": 0.25, "r²SCAN": 7661.5, "LDA": 7650.8, "PBE0": 7659.9, "ωB97M-V": 7663.1, "Hartree–Fock": 7660.8, "MP2": 7658.6, "CCSD(T)": 7659.4, "ZBL": 8383.8, "Kr–C": 7901.9, "Molière": 7950.9}, {"distance_Å": 0.3, "r²SCAN": 4896.4, "LDA": 4887.5, "PBE0": 4895.0, "ωB97M-V": 4897.7, "Hartree–Fock": 4896.7, "MP2": 4891.9, "CCSD(T)": 4893.5, "ZBL": 5435.2, "Kr–C": 5128.3, "Molière": 5357.0}, {"distance_Å": 0.35, "r²SCAN": 3246.4, "LDA": 3239.2, "PBE0": 3245.4, "ωB97M-V": 3247.5, "Hartree–Fock": 3246.4, "MP2": 3241.1, "CCSD(T)": 3243.0, "ZBL": 3678.0, "Kr–C": 3467.0, "Molière": 3776.2}, {"distance_Å": 0.4, "r²SCAN": 2243.9, "LDA": 2237.3, "PBE0": 2243.2, "ωB97M-V": 2245.0, "Hartree–Fock": 2245.0, "MP2": 2238.9, "CCSD(T)": 2241.0, "ZBL": 2573.8, "Kr–C": 2418.4, "Molière": 2747.3}, {"distance_Å": 0.45, "r²SCAN": 1601.1, "LDA": 1595.0, "PBE0": 1600.6, "ωB97M-V": 1602.3, "Hartree–Fock": 1603.3, "MP2": 1596.7, "CCSD(T)": 1598.9, "ZBL": 1850.2, "Kr–C": 1730.0, "Molière": 2044.7}, {"distance_Å": 0.5, "r²SCAN": 1164.3, "LDA": 1158.7, "PBE0": 1163.9, "ωB97M-V": 1165.5, "Hartree–Fock": 1167.3, "MP2": 1160.3, "CCSD(T)": 1162.6, "ZBL": 1359.7, "Kr–C": 1263.7, "Molière": 1547.4}, {"distance_Å": 0.6, "r²SCAN": 634.3, "LDA": 629.9, "PBE0": 634.2, "ωB97M-V": 635.5, "Hartree–Fock": 637.6, "MP2": 630.8, "CCSD(T)": 633.0, "ZBL": 773.4, "Kr–C": 709.1, "Molière": 918.1}, {"distance_Å": 0.7, "r²SCAN": 362.1, "LDA": 358.1, "PBE0": 361.9, "ωB97M-V": 362.8, "Hartree–Fock": 365.4, "MP2": 358.9, "CCSD(T)": 360.6, "ZBL": 463.5, "Kr–C": 419.2, "Molière": 562.6}, {"distance_Å": 0.8, "r²SCAN": 219.5, "LDA": 215.9, "PBE0": 219.4, "ωB97M-V": 220.0, "Hartree–Fock": 222.8, "MP2": 217.1, "CCSD(T)": 218.4, "ZBL": 288.7, "Kr–C": 257.7, "Molière": 352.5}, {"distance_Å": 0.9, "r²SCAN": 140.3, "LDA": 137.0, "PBE0": 140.2, "ωB97M-V": 140.7, "Hartree–Fock": 143.9, "MP2": 138.6, "CCSD(T)": 139.7, "ZBL": 185.4, "Kr–C": 163.1, "Molière": 224.5}, {"distance_Å": 1.0, "r²SCAN": 92.66, "LDA": 89.58, "PBE0": 92.57, "ωB97M-V": 92.98, "Hartree–Fock": 96.57, "MP2": 91.45, "CCSD(T)": 92.24, "ZBL": 122.0, "Kr–C": 105.5, "Molière": 144.8}, {"distance_Å": 1.1, "r²SCAN": 62.28, "LDA": 59.5, "PBE0": 62.22, "ωB97M-V": 62.55, "Hartree–Fock": 65.49, "MP2": 61.33, "CCSD(T)": 61.97, "ZBL": 81.94, "Kr–C": 69.45, "Molière": 94.36}, {"distance_Å": 1.2, "r²SCAN": 41.04, "LDA": 39.32, "PBE0": 41.28, "ωB97M-V": 41.79, "Hartree–Fock": 43.69, "MP2": 41.28, "CCSD(T)": 41.59, "ZBL": 56.08, "Kr–C": 46.3, "Molière": 62.0}, {"distance_Å": 1.3, "r²SCAN": 26.98, "LDA": 25.54, "PBE0": 27.2, "ωB97M-V": 27.64, "Hartree–Fock": 29.23, "MP2": 27.25, "CCSD(T)": 27.48, "ZBL": 39.03, "Kr–C": 31.18, "Molière": 41.02}, {"distance_Å": 1.4, "r²SCAN": 17.88, "LDA": 16.69, "PBE0": 18.1, "ωB97M-V": 18.46, "Hartree–Fock": 19.81, "MP2": 18.2, "CCSD(T)": 18.33, "ZBL": 27.58, "Kr–C": 21.17, "Molière": 27.3}, {"distance_Å": 1.5, "r²SCAN": 12.02, "LDA": 11.02, "PBE0": 12.23, "ωB97M-V": 12.53, "Hartree–Fock": 13.69, "MP2": 12.37, "CCSD(T)": 12.42, "ZBL": 19.77, "Kr–C": 14.47, "Molière": 18.26}, {"distance_Å": 1.6, "r²SCAN": 8.212, "LDA": 7.358, "PBE0": 8.41, "ωB97M-V": 8.67, "Hartree–Fock": 9.693, "MP2": 8.594, "CCSD(T)": 8.582, "ZBL": 14.35, "Kr–C": 9.94, "Molière": 12.27}, {"distance_Å": 1.8, "r²SCAN": 4.015, "LDA": 3.344, "PBE0": 4.179, "ωB97M-V": 4.392, "Hartree–Fock": 5.275, "MP2": 4.453, "CCSD(T)": 4.338, "ZBL": 7.831, "Kr–C": 4.755, "Molière": 5.604}, {"distance_Å": 2.0, "r²SCAN": 1.96, "LDA": 1.362, "PBE0": 2.076, "ωB97M-V": 2.287, "Hartree–Fock": 3.134, "MP2": 2.145, "CCSD(T)": 2.21, "ZBL": 4.443, "Kr–C": 2.306, "Molière": 2.591}, {"distance_Å": 2.2, "r²SCAN": 0.628, "LDA": 0.07, "PBE0": 0.723, "ωB97M-V": 0.911, "Hartree–Fock": 1.764, "MP2": 0.997, "CCSD(T)": 0.875, "ZBL": 2.602, "Kr–C": 1.131, "Molière": 1.21}, {"distance_Å": 2.4, "r²SCAN": -0.123, "LDA": -0.67, "PBE0": -0.063, "ωB97M-V": 0.132, "Hartree–Fock": 0.95, "MP2": 0.06, "CCSD(T)": 0.062, "ZBL": 1.563, "Kr–C": 0.559, "Molière": 0.57}, {"distance_Å": 2.6, "r²SCAN": -0.524, "LDA": -1.043, "PBE0": -0.477, "ωB97M-V": -0.279, "Hartree–Fock": 0.481, "MP2": -0.32, "CCSD(T)": -0.339, "ZBL": 0.957, "Kr–C": 0.278, "Molière": 0.27}], "closest_approach": {"about": "The turning point of a head-on collision with that energy in the centre-of-mass frame, by interpolating each method's energies.", "values": [{"energy_eV": 1, "distance_Å": {"r²SCAN": 2.132, "LDA": 2.047, "PBE0": 2.15, "ωB97M-V": 2.183, "Hartree–Fock": 2.384, "MP2": 2.199, "CCSD(T)": 2.177, "ZBL": 2.582, "Kr–C": 2.235, "Molière": 2.25}, "formulas'_errors_in_%_of_r²SCAN's_distance": {"ZBL": 21.1, "Kr–C": 4.8, "Molière": 5.5}, "of_the_methods_but_Hartree–Fock": {"spread_in_%_of_r²SCAN's_distance": 7.1, "against_ZBL": "all stop the atoms closer together"}}, {"energy_eV": 3, "distance_Å": {"r²SCAN": 1.885, "LDA": 1.827, "PBE0": 1.899, "ωB97M-V": 1.921, "Hartree–Fock": 2.016, "MP2": 1.91, "CCSD(T)": 1.913, "ZBL": 2.146, "Kr–C": 1.927, "Molière": 1.962}, "formulas'_errors_in_%_of_r²SCAN's_distance": {"ZBL": 13.8, "Kr–C": 2.2, "Molière": 4.1}, "of_the_methods_but_Hartree–Fock": {"spread_in_%_of_r²SCAN's_distance": 5.0, "against_ZBL": "all stop the atoms closer together"}}, {"energy_eV": 10, "distance_Å": {"r²SCAN": 1.548, "LDA": 1.524, "PBE0": 1.553, "ωB97M-V": 1.561, "Hartree–Fock": 1.591, "MP2": 1.557, "CCSD(T)": 1.558, "ZBL": 1.718, "Kr–C": 1.598, "Molière": 1.652}, "formulas'_errors_in_%_of_r²SCAN's_distance": {"ZBL": 11.0, "Kr–C": 3.3, "Molière": 6.7}, "of_the_methods_but_Hartree–Fock": {"spread_in_%_of_r²SCAN's_distance": 2.4, "against_ZBL": "all stop the atoms closer together"}}, {"energy_eV": 30, "distance_Å": {"r²SCAN": 1.275, "LDA": 1.263, "PBE0": 1.276, "ωB97M-V": 1.28, "Hartree–Fock": 1.293, "MP2": 1.277, "CCSD(T)": 1.279, "ZBL": 1.375, "Kr–C": 1.31, "Molière": 1.377}, "formulas'_errors_in_%_of_r²SCAN's_distance": {"ZBL": 7.9, "Kr–C": 2.8, "Molière": 8.0}, "of_the_methods_but_Hartree–Fock": {"spread_in_%_of_r²SCAN's_distance": 1.4, "against_ZBL": "all stop the atoms closer together"}}, {"energy_eV": 100, "distance_Å": {"r²SCAN": 0.981, "LDA": 0.974, "PBE0": 0.981, "ωB97M-V": 0.982, "Hartree–Fock": 0.991, "MP2": 0.978, "CCSD(T)": 0.98, "ZBL": 1.049, "Kr–C": 1.013, "Molière": 1.086}, "formulas'_errors_in_%_of_r²SCAN's_distance": {"ZBL": 6.9, "Kr–C": 3.2, "Molière": 10.7}, "of_the_methods_but_Hartree–Fock": {"spread_in_%_of_r²SCAN's_distance": 0.9, "against_ZBL": "all stop the atoms closer together"}}, {"energy_eV": 300, "distance_Å": {"r²SCAN": 0.736, "LDA": 0.734, "PBE0": 0.736, "ωB97M-V": 0.737, "Hartree–Fock": 0.738, "MP2": 0.734, "CCSD(T)": 0.735, "ZBL": 0.792, "Kr–C": 0.768, "Molière": 0.835}, "formulas'_errors_in_%_of_r²SCAN's_distance": {"ZBL": 7.5, "Kr–C": 4.3, "Molière": 13.5}, "of_the_methods_but_Hartree–Fock": {"spread_in_%_of_r²SCAN's_distance": 0.4, "against_ZBL": "all stop the atoms closer together"}}, {"energy_eV": 1000, "distance_Å": {"r²SCAN": 0.524, "LDA": 0.523, "PBE0": 0.524, "ωB97M-V": 0.524, "Hartree–Fock": 0.525, "MP2": 0.524, "CCSD(T)": 0.524, "ZBL": 0.553, "Kr–C": 0.539, "Molière": 0.583}, "formulas'_errors_in_%_of_r²SCAN's_distance": {"ZBL": 5.5, "Kr–C": 2.9, "Molière": 11.2}, "of_the_methods_but_Hartree–Fock": {"spread_in_%_of_r²SCAN's_distance": 0.2, "against_ZBL": "all stop the atoms closer together"}}, {"energy_eV": 3000, "distance_Å": {"r²SCAN": 0.3603, "LDA": 0.36, "PBE0": 0.3602, "ωB97M-V": 0.3603, "Hartree–Fock": 0.3603, "MP2": 0.36, "CCSD(T)": 0.3601, "ZBL": 0.378, "Kr–C": 0.3696, "Molière": 0.3858}, "formulas'_errors_in_%_of_r²SCAN's_distance": {"ZBL": 4.9, "Kr–C": 2.6, "Molière": 7.1}, "of_the_methods_but_Hartree–Fock": {"spread_in_%_of_r²SCAN's_distance": 0.1, "against_ZBL": "all stop the atoms closer together"}}]}, "momentum_transfer_cross_section": {"about": "The classical scattering integral of 1 − cos θ over the impact area, at that energy in the centre-of-mass frame, by our own quadrature. A calculated curve counts only where it's positive, so the pair's attraction is left out. The nuclear stopping is the energy that the moving atom loses to one at rest, integrated over the impact area, and so is that area times half its loss in a head-on collision. It's for the elements' mean masses, and leaves out electronic stopping.", "values": [{"energy_eV": 100, "area_Å²": {"r²SCAN": 3.6, "LDA": 3.54, "PBE0": 3.6, "ωB97M-V": 3.61, "Hartree–Fock": 3.67, "MP2": 3.58, "CCSD(T)": 3.59, "ZBL": 4.08, "Kr–C": 3.79, "Molière": 4.3}, "formulas'_errors_in_%_of_r²SCAN's_area": {"ZBL": 13.5, "Kr–C": 5.2, "Molière": 19.4}, "nuclear_stopping": {"Na on Ta": {"energy_in_the_laboratory_eV": 113, "eV_Å²": {"r²SCAN": 81.1, "ZBL": 92.0}}, "Ta on Na": {"energy_in_the_laboratory_eV": 887, "eV_Å²": {"r²SCAN": 639.0, "ZBL": 724.0}}}}, {"energy_eV": 300, "area_Å²": {"r²SCAN": 2.08, "LDA": 2.06, "PBE0": 2.08, "ωB97M-V": 2.08, "Hartree–Fock": 2.1, "MP2": 2.07, "CCSD(T)": 2.08, "ZBL": 2.39, "Kr–C": 2.25, "Molière": 2.64}, "formulas'_errors_in_%_of_r²SCAN's_area": {"ZBL": 15.0, "Kr–C": 8.1, "Molière": 26.8}, "nuclear_stopping": {"Na on Ta": {"energy_in_the_laboratory_eV": 338, "eV_Å²": {"r²SCAN": 141.0, "ZBL": 162.0}}, "Ta on Na": {"energy_in_the_laboratory_eV": 2661, "eV_Å²": {"r²SCAN": 1110.0, "ZBL": 1270.0}}}}, {"energy_eV": 1000, "area_Å²": {"r²SCAN": 1.08, "LDA": 1.07, "PBE0": 1.08, "ωB97M-V": 1.08, "Hartree–Fock": 1.08, "MP2": 1.07, "CCSD(T)": 1.08, "ZBL": 1.22, "Kr–C": 1.16, "Molière": 1.37}, "formulas'_errors_in_%_of_r²SCAN's_area": {"ZBL": 13.1, "Kr–C": 7.2, "Molière": 27.0}, "nuclear_stopping": {"Na on Ta": {"energy_in_the_laboratory_eV": 1127, "eV_Å²": {"r²SCAN": 243.0, "ZBL": 275.0}}, "Ta on Na": {"energy_in_the_laboratory_eV": 8871, "eV_Å²": {"r²SCAN": 1910.0, "ZBL": 2170.0}}}}, {"energy_eV": 3000, "area_Å²": {"r²SCAN": 0.541, "LDA": 0.54, "PBE0": 0.541, "ωB97M-V": 0.541, "Hartree–Fock": 0.541, "MP2": 0.54, "CCSD(T)": 0.54, "ZBL": 0.598, "Kr–C": 0.571, "Molière": 0.648}, "formulas'_errors_in_%_of_r²SCAN's_area": {"ZBL": 10.6, "Kr–C": 5.6, "Molière": 19.8}, "nuclear_stopping": {"Na on Ta": {"energy_in_the_laboratory_eV": 3381, "eV_Å²": {"r²SCAN": 366.0, "ZBL": 405.0}}, "Ta on Na": {"energy_in_the_laboratory_eV": 26612, "eV_Å²": {"r²SCAN": 2880.0, "ZBL": 3180.0}}}}]}, "electronic_states": {"about": "In r²SCAN. The screening is the energy as a share of the bare nuclei's repulsion. The spin is the excess of electrons with one spin over those with the other, or 2S. Where S² is well over S(S + 1), the determinant mixes several spin states, and its spin needn't be the true ground state's. Other methods' spins are given where their lowest configuration's differs. A dipole is positive if the second atom's end is. The next configuration's energy is over the lowest's, and is given only where one that was run lies within 1 eV. It has to differ in its numbers of σ, π, δ or φ electrons, or of doubly filled orbitals.", "values": [{"distance_Å": 0.25, "screening": 0.166, "electrons": "30 σ, 34 π, 16 δ, 4 φ", "spin": 2, "S²": 2.05, "highest_filled_level_eV": -4.83, "dipole_D": -0.15, "starts_tried": 12}, {"distance_Å": 0.3, "screening": 0.127, "electrons": "31 σ, 33 π, 16 δ, 4 φ", "spin": 2, "S²": 2.0, "highest_filled_level_eV": -3.82, "dipole_D": 0.54, "next_configuration_eV": 0.47, "starts_tried": 12}, {"distance_Å": 0.35, "screening": 0.0983, "electrons": "31 σ, 33 π, 16 δ, 4 φ", "spin": 2, "S²": 2.0, "highest_filled_level_eV": -3.73, "dipole_D": 0.0, "next_configuration_eV": 0.58, "starts_tried": 12}, {"distance_Å": 0.4, "screening": 0.0776, "electrons": "31 σ, 33 π, 16 δ, 4 φ", "spin": 2, "S²": 2.0, "highest_filled_level_eV": -3.81, "dipole_D": -0.39, "next_configuration_eV": 0.53, "starts_tried": 12}, {"distance_Å": 0.45, "screening": 0.0623, "electrons": "31 σ, 33 π, 16 δ, 4 φ", "spin": 2, "S²": 2.0, "highest_filled_level_eV": -3.88, "dipole_D": -0.97, "next_configuration_eV": 0.5, "starts_tried": 12}, {"distance_Å": 0.5, "screening": 0.0503, "electrons": "31 σ, 33 π, 16 δ, 4 φ", "spin": 2, "S²": 2.01, "highest_filled_level_eV": -3.91, "dipole_D": -1.96, "next_configuration_eV": 0.55, "starts_tried": 12}, {"distance_Å": 0.6, "screening": 0.0329, "electrons": "31 σ, 33 π, 16 δ, 4 φ", "spin": 2, "S²": 2.01, "highest_filled_level_eV": -3.58, "dipole_D": -0.61, "next_configuration_eV": 0.42, "starts_tried": 12}, {"distance_Å": 0.7, "screening": 0.0219, "electrons": "32 σ, 32 π, 16 δ, 4 φ", "spin": 0, "S²": 0.0, "highest_filled_level_eV": -4.37, "dipole_D": -0.04, "next_configuration_eV": 0.82, "starts_tried": 15}, {"distance_Å": 0.8, "screening": 0.0152, "electrons": "32 σ, 32 π, 16 δ, 4 φ", "spin": 0, "S²": 0.0, "highest_filled_level_eV": -4.82, "dipole_D": -0.34, "starts_tried": 15}, {"distance_Å": 0.9, "screening": 0.0109, "electrons": "32 σ, 32 π, 16 δ, 4 φ", "spin": 0, "S²": 0.0, "highest_filled_level_eV": -3.86, "dipole_D": -0.68, "starts_tried": 15}, {"distance_Å": 1.0, "screening": 0.00801, "electrons": "32 σ, 32 π, 16 δ, 4 φ", "spin": 0, "S²": 0.0, "highest_filled_level_eV": -3.18, "dipole_D": -0.89, "next_configuration_eV": 0.87, "starts_tried": 16}, {"distance_Å": 1.1, "screening": 0.00593, "electrons": "32 σ, 32 π, 16 δ, 4 φ", "spin": 0, "S²": 0.0, "highest_filled_level_eV": -2.77, "dipole_D": -1.06, "spin_in_other_methods": {"Hartree–Fock": 4}, "next_configuration_eV": 0.08, "starts_tried": 20}, {"distance_Å": 1.2, "screening": 0.00426, "electrons": "32 σ, 34 π, 14 δ, 4 φ", "spin": 4, "S²": 6.11, "highest_filled_level_eV": -3.02, "dipole_D": -1.6, "next_configuration_eV": 0.7, "starts_tried": 18}, {"distance_Å": 1.3, "screening": 0.00303, "electrons": "32 σ, 34 π, 14 δ, 4 φ", "spin": 4, "S²": 6.11, "highest_filled_level_eV": -3.45, "dipole_D": -1.44, "starts_tried": 18}, {"distance_Å": 1.4, "screening": 0.00217, "electrons": "32 σ, 34 π, 14 δ, 4 φ", "spin": 4, "S²": 6.12, "highest_filled_level_eV": -3.47, "dipole_D": -1.39, "starts_tried": 19}, {"distance_Å": 1.5, "screening": 0.00156, "electrons": "32 σ, 34 π, 14 δ, 4 φ", "spin": 4, "S²": 6.12, "highest_filled_level_eV": -3.38, "dipole_D": -1.46, "starts_tried": 17}, {"distance_Å": 1.6, "screening": 0.00114, "electrons": "32 σ, 34 π, 14 δ, 4 φ", "spin": 4, "S²": 6.12, "highest_filled_level_eV": -3.33, "dipole_D": -1.64, "next_configuration_eV": 0.88, "starts_tried": 16}, {"distance_Å": 1.8, "screening": 0.000625, "electrons": "32 σ, 34 π, 14 δ, 4 φ", "spin": 4, "S²": 6.13, "highest_filled_level_eV": -3.24, "dipole_D": -2.22, "next_configuration_eV": 0.45, "starts_tried": 16}, {"distance_Å": 2.0, "screening": 0.000339, "electrons": "32 σ, 34 π, 14 δ, 4 φ", "spin": 4, "S²": 6.13, "highest_filled_level_eV": -3.07, "dipole_D": -2.9, "next_configuration_eV": 0.02, "starts_tried": 19}, {"distance_Å": 2.2, "screening": 0.000119, "electrons": "33 σ, 34 π, 13 δ, 4 φ", "spin": 4, "S²": 6.07, "highest_filled_level_eV": -3.02, "dipole_D": -3.52, "next_configuration_eV": 0.18, "starts_tried": 19}, {"distance_Å": 2.4, "screening": -2.56e-05, "electrons": "33 σ, 34 π, 13 δ, 4 φ", "spin": 4, "S²": 6.07, "highest_filled_level_eV": -2.96, "dipole_D": -3.68, "next_configuration_eV": 0.25, "starts_tried": 21}, {"distance_Å": 2.6, "screening": -0.000118, "electrons": "33 σ, 34 π, 13 δ, 4 φ", "spin": 4, "S²": 6.06, "highest_filled_level_eV": -2.93, "dipole_D": -3.9, "next_configuration_eV": 0.27, "starts_tried": 22}]}, "convergence_with_the_basis": [{"distance_Å": 0.35, "r²SCAN_eV": {"double_zeta": 3281.8, "triple_zeta": 3246.4, "quadruple_zeta": 3242.3}, "triple_over_quadruple_in_%": 0.1}, {"distance_Å": 0.7, "r²SCAN_eV": {"double_zeta": 367.3, "triple_zeta": 362.1, "quadruple_zeta": 361.4}, "triple_over_quadruple_in_%": 0.2}, {"distance_Å": 1.3, "r²SCAN_eV": {"double_zeta": 27.23, "triple_zeta": 26.98, "quadruple_zeta": 26.89}, "triple_over_quadruple_in_%": 0.3}, {"distance_Å": 1.8, "r²SCAN_eV": {"double_zeta": 4.082, "triple_zeta": 4.015, "quadruple_zeta": 4.003}, "triple_over_quadruple_in_%": 0.3}], "against_VASP": {"about": "How close VASP's PAW files can come. These are other runs than those above: r²SCAN without spin and with Fermi smearing of 0.3 eV, for the pair and its atoms, so that both codes treat spin and occupations alike. The values are free energies. VASP had its PBE-made files, a cubic box of 11 Å and the stated cutoff. Its error is against PySCF with all electrons, and includes those of its frozen cores, its overlapping spheres, its cutoff and its box, and that of PySCF's basis. The box's reached 3.5% in tests with Cs, at 3 eV. VASP's error is given as a percentage only where the all-electron repulsion is over 3 eV. A null is a run that didn't converge or finish, as VASP's may not where its spheres overlap far.", "values": [{"distance_Å": 0.9, "all_electrons_eV": 139.4, "VASP_eV": {"Na and Ta at 400 eV": 0.975, "Na_pv and Ta_pv at 400 eV": 135.4, "Na_sv_GW and Ta_sv_GW at 900 eV": 173.3}, "error_in_%": {"Na and Ta at 400 eV": -99.3, "Na_pv and Ta_pv at 400 eV": -2.9, "Na_sv_GW and Ta_sv_GW at 900 eV": 24.3}}, {"distance_Å": 1.0, "all_electrons_eV": 91.61, "VASP_eV": {"Na and Ta at 400 eV": 2.201, "Na_pv and Ta_pv at 400 eV": 88.74, "Na_sv_GW and Ta_sv_GW at 900 eV": 107.5}, "error_in_%": {"Na and Ta at 400 eV": -97.6, "Na_pv and Ta_pv at 400 eV": -3.1, "Na_sv_GW and Ta_sv_GW at 900 eV": 17.4}}, {"distance_Å": 1.1, "all_electrons_eV": 61.07, "VASP_eV": {"Na and Ta at 400 eV": 4.4, "Na_pv and Ta_pv at 400 eV": 58.46, "Na_sv_GW and Ta_sv_GW at 900 eV": 67.1}, "error_in_%": {"Na and Ta at 400 eV": -92.8, "Na_pv and Ta_pv at 400 eV": -4.3, "Na_sv_GW and Ta_sv_GW at 900 eV": 9.9}}, {"distance_Å": 1.2, "all_electrons_eV": 40.92, "VASP_eV": {"Na and Ta at 400 eV": 6.33, "Na_pv and Ta_pv at 400 eV": 38.4, "Na_sv_GW and Ta_sv_GW at 900 eV": 42.7}, "error_in_%": {"Na and Ta at 400 eV": -84.5, "Na_pv and Ta_pv at 400 eV": -6.1, "Na_sv_GW and Ta_sv_GW at 900 eV": 4.4}}, {"distance_Å": 1.3, "all_electrons_eV": 27.4, "VASP_eV": {"Na and Ta at 400 eV": 6.833, "Na_pv and Ta_pv at 400 eV": 25.3, "Na_sv_GW and Ta_sv_GW at 900 eV": 27.82}, "error_in_%": {"Na and Ta at 400 eV": -75.1, "Na_pv and Ta_pv at 400 eV": -7.7, "Na_sv_GW and Ta_sv_GW at 900 eV": 1.5}}, {"distance_Å": 1.4, "all_electrons_eV": 18.34, "VASP_eV": {"Na and Ta at 400 eV": 6.186, "Na_pv and Ta_pv at 400 eV": 16.92, "Na_sv_GW and Ta_sv_GW at 900 eV": 18.53}, "error_in_%": {"Na and Ta at 400 eV": -66.3, "Na_pv and Ta_pv at 400 eV": -7.7, "Na_sv_GW and Ta_sv_GW at 900 eV": 1.0}}, {"distance_Å": 1.5, "all_electrons_eV": 12.32, "VASP_eV": {"Na and Ta at 400 eV": 5.212, "Na_pv and Ta_pv at 400 eV": 11.53, "Na_sv_GW and Ta_sv_GW at 900 eV": 12.57}, "error_in_%": {"Na and Ta at 400 eV": -57.7, "Na_pv and Ta_pv at 400 eV": -6.4, "Na_sv_GW and Ta_sv_GW at 900 eV": 2.1}}, {"distance_Å": 1.6, "all_electrons_eV": 8.322, "VASP_eV": {"Na and Ta at 400 eV": 4.214, "Na_pv and Ta_pv at 400 eV": 7.981, "Na_sv_GW and Ta_sv_GW at 900 eV": 8.626}, "error_in_%": {"Na and Ta at 400 eV": -49.4, "Na_pv and Ta_pv at 400 eV": -4.1, "Na_sv_GW and Ta_sv_GW at 900 eV": 3.7}}, {"distance_Å": 1.8, "all_electrons_eV": 3.865, "VASP_eV": {"Na and Ta at 400 eV": 2.514, "Na_pv and Ta_pv at 400 eV": 3.852, "Na_sv_GW and Ta_sv_GW at 900 eV": 4.088}, "error_in_%": {"Na and Ta at 400 eV": -35.0, "Na_pv and Ta_pv at 400 eV": -0.3, "Na_sv_GW and Ta_sv_GW at 900 eV": 5.8}}, {"distance_Å": 2.0, "all_electrons_eV": 1.726, "VASP_eV": {"Na and Ta at 400 eV": 1.285, "Na_pv and Ta_pv at 400 eV": 1.738, "Na_sv_GW and Ta_sv_GW at 900 eV": 1.858}}, {"distance_Å": 2.2, "all_electrons_eV": 0.573, "VASP_eV": {"Na and Ta at 400 eV": 0.424, "Na_pv and Ta_pv at 400 eV": 0.584, "Na_sv_GW and Ta_sv_GW at 900 eV": 0.662}}]}, "notes_on_the_results": {"doubts": ["At 1.5, 1.6, 1.8, 2.2 Å a coupled-cluster amplitude is over 0.25, so one determinant describes the pair poorly, and MP2 and CCSD(T) are less sure there."]}, "run_times": ["a free atom's levels in PySCF, in r²SCAN and then Hartree–Fock, to choose its frozen core, 2 runs (1 atoms): 3 to 37 s each on 16 vCPUs (AMD EPYC).", "all-electron runs of a free atom in PySCF: a search of its configurations in r²SCAN, and then LDA, PBE0, ωB97M-V, Hartree–Fock, MP2 and CCSD(T), 2 runs (1 atoms): 14 to 904 s each on 16 vCPUs (AMD EPYC).", "all-electron runs of the pair at each distance in PySCF: a search of its configurations in r²SCAN, and then LDA, PBE0, ωB97M-V, Hartree–Fock, MP2 and CCSD(T) (2 atoms): 5,859 s on 32 vCPUs (AMD EPYC).", "a search of the pair's configurations, in all-electron Hartree–Fock in PySCF (2 atoms): 5,434 s on 16 vCPUs (AMD EPYC).", "all-electron runs of a free atom in PySCF, from each high-spin filling of its s and d orbitals: r²SCAN, LDA, PBE0, ωB97M-V, Hartree–Fock, MP2 and CCSD(T) (1 atoms): 294 s on 16 vCPUs (AMD EPYC).", "all-electron r²SCAN single points without spin in PySCF, of the pair and its atoms (2 atoms): 140 s on 16 vCPUs (AMD EPYC)."]}